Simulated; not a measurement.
{"formula": "Mg3ZnS4", "space_group": "P-43m", "property": "shifts of the vibrations at Γ with pressure", "method": {"name": "harmonic modes at Γ, from force constants by perturbation theory in r²SCAN, in cells with 2% less and more volume, with the shape and atoms relaxed", "program": "The DFT code, with our own scripts for the modes and their slopes", "known_error": "In our tests on 14 insulators without moments, half of 62 measured slopes, all under 10 cm⁻¹ per GPa, were met within 0.4, and nine in ten within 1.1."}, "notes": ["A Grüneisen parameter is −d ln ν/d ln V, and a slope is that times the frequency over the bulk modulus, both at zero pressure and 0 K.", "In our tests, two codes' Grüneisen parameters differed by up to 0.15 for lines above 170 cm⁻¹, and mostly by up to 0.4 for those from 90 to 150, and none under 90 was compared. For a line near 90 cm⁻¹ that pressure softens fast, they were −5.9 and −4.4.", "Polar modes are taken at their transverse frequencies.", "The remaining notes are on the crystal's structure and ground state.", "The gap in r²SCAN is typically 20 to 30% too narrow, by our tests."], "structure": {"cell": {"a": 5.594}, "sites": [["Mg", "3c", 0, 0.5, 0.5], ["Zn", "1a", 0, 0, 0], ["S", "4e", 0.2437, 0.2437, 0.2437]], "relaxed_in": "r²SCAN", "starting_structure": "a calculated one from the Alexandria database"}, "values": {"highest_mode_slope_cm-1_per_GPa": 7.1, "highest_mode_gruneisen_parameter": 1.31, "least_gruneisen_parameter_of_modes_from_50_cm-1": -1.3, "modes": [{"frequency_cm-1": 110, "symmetry": "T2", "allowed_in": "Raman and infrared", "gruneisen_parameter": -0.9, "slope_cm-1_per_GPa": -1.6, "kinetic_energy_and_motion": "Zn 46%, S 30%, Mg 24%"}, {"frequency_cm-1": 128, "symmetry": "T1", "allowed_in": "neither Raman nor infrared", "gruneisen_parameter": -1.3, "slope_cm-1_per_GPa": -2.7, "kinetic_energy_and_motion": "S 50%, Mg 50%"}, {"frequency_cm-1": 257, "symmetry": "T2", "allowed_in": "Raman and infrared", "gruneisen_parameter": 1.52, "slope_cm-1_per_GPa": 6.1, "kinetic_energy_and_motion": "S 62%, Zn 29%; stretches Zn–S"}, {"frequency_cm-1": 296, "symmetry": "E", "allowed_in": "Raman", "gruneisen_parameter": 1.11, "slope_cm-1_per_GPa": 5.2, "kinetic_energy_and_motion": "S 100%"}, {"frequency_cm-1": 302, "symmetry": "A1", "allowed_in": "Raman", "gruneisen_parameter": 1.25, "slope_cm-1_per_GPa": 5.9, "kinetic_energy_and_motion": "S 100%; stretches Zn–S"}, {"frequency_cm-1": 341, "symmetry": "T2", "allowed_in": "Raman and infrared", "gruneisen_parameter": 1.65, "slope_cm-1_per_GPa": 8.8, "kinetic_energy_and_motion": "Mg 55%, S 45%; stretches Mg–S"}, {"frequency_cm-1": 342, "symmetry": "T1", "allowed_in": "neither Raman nor infrared", "gruneisen_parameter": 1.92, "slope_cm-1_per_GPa": 10.2, "kinetic_energy_and_motion": "Mg 50%, S 50%; stretches Mg–S"}, {"frequency_cm-1": 345, "symmetry": "T2", "allowed_in": "Raman and infrared", "gruneisen_parameter": 1.31, "slope_cm-1_per_GPa": 7.1, "kinetic_energy_and_motion": "Mg 84%, S 16%; stretches Mg–S"}], "bulk_modulus_GPa": 64}, "ground_state": {"method": "r²SCAN", "program": "dft", "energy_above_hull_meV_per_atom": 35, "magnetic_order": "none"}, "notes_on_the_results": {"notes": ["A separate calculation of its harmonic spectrum, by frozen waves, found no imaginary mode at its own wavevectors."]}, "run_times": {"this_property": ["r²SCAN relaxation in a fixed cell, 3 runs (8 atoms, 256 k-points): from 7 s (1 step) to 10 s (2 steps) on 4 vCPUs, summing to 26 s.", "r²SCAN DFPT Γ-point phonons with their ground state, 3 runs (8 atoms, 54 k-points): 27 to 30 s each on 4 vCPUs (AMD EPYC), summing to 86 s.", "Together these used 7.5 vCPU-minutes."]}}